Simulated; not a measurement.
{"material": "amorphous SiO₂/largely crystalline HfO₂ with an oxide layer of 75% Li and 25% Pr", "family": "dipole layers between amorphous silica and largely crystalline hafnia", "design": {"dopant": "Pr", "codopant": "Li", "share": 75}, "added_cations_1e14_per_cm2": {"Li": 5.44, "Pr": 1.81}, "method": "Learned potentials made this structure. NEP89 quenched the two films, and PET-MAD relaxed them, and then, with every mass set to 25 u, melted the middle of the stack at 5000 K, held it at 3200 K for 4.5 ps, cooled it to 1400 K in 9 ps and then to 100 K, and relaxed it. r²SCAN in our DFT code at 500 eV (PAW, Γ point, dipole correction) then relaxed it for up to 12 steps, towards 0.12 eV/Å. Atoms tagged 0 stayed where the potentials put them, and those tagged 2 moved as one body. The undoped stacks' and crystalline oxides' values were calculated beforehand in our DFT code, with the same PAW files. A threshold shift is the vacuum step of a blank, which is the same stack with a layer of HfO₂, less this stack's. The learned potential is poor for open 4f shells, so it melted La in place of Pr, and only the DFT relaxation tells the two apart. There Pr is trivalent, with its 4f electrons held in the core, so their levels are left out of the gap.", "check_against_measurements": "This method missed its check: for six elements, differences between mean shifts were 0.32 V off, where 0.25 was allowed and predicting no change gives 0.44. That supports a large change's direction, and not its size. The other quantities are unchecked. No measured shift was compared for Li. No measured shift was compared for Pr.", "limits": "There is no silicon channel, gate metal or fixed charge, and the layer was put at the interface by hand. The potentials have no explicit long-range electrostatics. PET-MAD's energies favour large dipoles more than r²SCAN's do, so it probably exaggerates differences between layers. The slab's free faces can set its gap. The melt's height is fixed by an assumed volume for each oxide, which the added thickness mostly repeats.", "note": "This is one small glass. Its step scatters from glass to glass by 0.6 to 1.2 V, depending on the layer, so only the mean of many is a prediction. A state's shares are as our DFT code divides it among the atoms, and another division would give other shares.", "caution": "Some of these results are doubtful; see the notes after them.", "zero_of_the_shifts": "The blank only adds HfO₂ to HfO₂, which should shift nothing, yet its vacuum step lies 0.26 ± 0.05 V from that of the stack with no layer, for an unknown cause. So the zero of these shifts is unsure by about that much, and those from the blank were mostly more negative than the measured ones.", "threshold_shift_of_all_cells_V": {"mean": -0.906, "standard_error": 0.068, "cells": 128, "mean_from_the_stack_with_no_layer": -0.641}, "r2SCAN": {"vacuum_step_hafnia_less_silica_eV": -1.397, "slab_gap_eV": 4.182, "highest_filled_state_shares": {"O": 0.96, "Si": 0.0, "Hf": 0.04, "Li": 0.0, "Pr": 0.0}, "lowest_empty_state_shares": {"O": 0.45, "Si": 0.01, "Hf": 0.48, "Li": 0.07, "Pr": 0.0}, "threshold_shift_V": -0.229, "largest_force_left_eV_per_angstrom": 0.046, "dopants": {"Li": {"effective_coordination_number": 3.44, "oxygen_bond_angstrom": 2.004, "share_of_its_oxygens_on_Si": 0.45, "share_of_its_oxygens_on_Hf": 0.65}, "Pr": {"effective_coordination_number": 4.86, "oxygen_bond_angstrom": 2.391, "share_of_its_oxygens_on_Si": 0.85, "share_of_its_oxygens_on_Hf": 0.23}}, "Si_O_Si_bridges": 42, "oxygens_on_one_Si": 12, "O_O_bonds": 0}, "structure_from_the_learned_potentials": {"cell_angstrom": [10.5, 10.5, 28.0], "elements": "O Si O O O O O O O O O O O Si Si Si O O Si Si O O O O Si Si O Si Si O Si O Si O O O O Si O Si Si O O O Si O O O O O Si O O O O O O O Si O Si O Si O O Si Si Si Si O O O O Hf O O O Hf O O O Hf O O Hf O O Hf Hf O O Hf O O O O Hf O O O O Hf Hf O Hf O Hf Hf O Hf O O O Hf O O Hf O O Hf O O O Hf Hf O Hf O O O O Hf Hf O O Hf O O O O O Hf O O Li O O O Li O Li Pr Pr O Li Li Li O", "tags": "10011000111011110011001000001110011011000111110101101001111000011100110012112122211122112221111112212122222121121222112122112111221221122111222111111111111111", "positions_angstrom": [[5.027, 8.823, 12.621], [8.002, 7.991, 6.078], [7.133, 3.147, 7.449], [7.868, 6.537, 9.535], [0.874, 4.339, 9.775], [8.863, 3.274, 5.542], [6.727, 7.056, 5.692], [1.797, 2.548, 8.528], [8.012, 7.661, 12.367], [4.207, 3.93, 12.513], [2.617, 5.858, 11.008], [3.029, 1.208, 6.614], [0.48, 1.873, 10.632], [5.791, 10.212, 12.031], [8.628, 2.513, 13.797], [1.733, 6.272, 12.279], [7.755, 9.486, 5.417], [6.931, 1.698, 5.193], [4.851, 4.272, 11.095], [3.386, 8.77, 12.2], [6.109, 5.636, 7.825], [7.339, 0.576, 7.553], [0.392, 9.744, 14.949], [2.779, 5.827, 8.43], [5.842, 5.8, 6.238], [6.678, 1.872, 8.32], [9.803, 2.257, 7.997], [6.895, 0.259, 5.994], [4.562, 9.122, 9.608], [0.262, 6.634, 11.818], [0.453, 4.762, 14.427], [10.271, 7.116, 8.21], [10.006, 3.238, 6.679], [9.801, 9.681, 12.482], [5.57, 0.952, 13.022], [5.298, 10.439, 5.996], [5.485, 5.7, 10.513], [7.697, 2.832, 10.831], [10.113, 4.796, 7.125], [2.876, 5.554, 6.83], [8.895, 7.682, 8.868], [7.341, 1.692, 9.76], [8.782, 3.885, 10.347], [5.123, 10.369, 10.531], [8.588, 8.981, 11.651], [8.948, 0.991, 14.331], [8.03, 8.326, 7.663], [3.649, 3.818, 10.018], [1.516, 6.285, 6.245], [2.756, 10.191, 12.559], [10.201, 0.076, 13.749], [4.183, 9.732, 8.162], [7.354, 10.019, 11.739], [0.881, 2.665, 6.03], [4.234, 6.1, 6.107], [9.125, 8.687, 10.124], [2.596, 7.518, 12.954], [3.374, 8.531, 10.56], [2.411, 4.907, 9.722], [3.01, 3.944, 6.637], [10.464, 6.344, 6.786], [6.355, 4.455, 5.422], [4.367, 0.51, 7.2], [1.694, 4.918, 13.304], [0.817, 1.258, 13.518], [6.228, 6.431, 9.26], [2.219, 2.569, 6.949], [7.271, 3.165, 5.837], [0.354, 2.761, 9.316], [5.631, 7.941, 9.274], [9.401, 7.14, 5.78], [5.075, 1.674, 8.102], [7.438, 1.868, 19.209], [9.116, 10.115, 22.379], [3.522, 10.106, 18.319], [0.423, 10.143, 18.537], [5.616, 8.652, 20.986], [5.277, 2.174, 14.637], [2.116, 0.874, 20.799], [2.117, 3.4, 20.988], [7.367, 0.909, 22.755], [7.202, 8.165, 17.497], [0.496, 4.879, 18.485], [8.779, 4.579, 17.197], [7.365, 7.533, 21.276], [3.865, 6.159, 22.747], [7.395, 2.926, 14.765], [2.031, 0.659, 15.157], [2.117, 10.117, 22.381], [3.868, 8.967, 22.807], [9.114, 0.869, 20.796], [5.634, 1.898, 18.36], [8.995, 7.384, 17.047], [10.482, 6.258, 14.599], [0.977, 3.958, 15.695], [7.428, 7.116, 19.187], [6.87, 4.71, 15.973], [3.867, 0.909, 22.751], [2.117, 8.65, 20.989], [5.604, 8.707, 16.515], [5.617, 6.126, 20.794], [2.085, 6.187, 18.629], [3.866, 2.284, 21.28], [9.116, 3.395, 20.991], [5.616, 4.868, 22.376], [7.363, 3.719, 22.806], [3.865, 7.535, 21.278], [0.028, 3.258, 17.317], [7.365, 8.967, 22.803], [3.747, 8.619, 17.134], [3.801, 2.107, 19.155], [0.368, 3.716, 22.806], [9.223, 1.802, 17.039], [5.617, 10.118, 22.379], [9.118, 8.646, 20.988], [0.364, 6.157, 22.756], [9.188, 0.697, 18.693], [3.952, 7.291, 19.012], [9.12, 6.119, 20.795], [2.052, 0.858, 18.701], [2.111, 6.123, 20.797], [3.867, 3.718, 22.806], [9.721, 3.776, 13.771], [9.281, 6.066, 18.594], [0.366, 7.53, 21.281], [2.082, 7.384, 17.015], [5.235, 5.502, 18.765], [3.473, 4.816, 18.381], [0.367, 8.966, 22.807], [7.366, 6.16, 22.747], [5.718, 1.384, 16.421], [2.116, 4.867, 22.379], [7.365, 2.282, 21.281], [0.31, 7.308, 19.166], [1.637, 1.638, 16.861], [0.367, 2.281, 21.28], [5.616, 3.401, 20.985], [7.89, 9.974, 17.802], [3.302, 2.007, 14.369], [0.34, 2.198, 19.135], [5.619, 0.875, 20.799], [9.116, 4.866, 22.38], [0.364, 0.907, 22.751], [5.114, 4.058, 15.236], [1.273, 7.893, 15.039], [6.111, 6.234, 17.134], [6.024, 3.797, 17.997], [7.412, 5.942, 14.585], [7.829, 0.944, 16.12], [3.046, 9.564, 15.548], [8.952, 6.775, 15.265], [8.857, 5.582, 11.978], [2.434, 1.864, 11.878], [6.22, 3.43, 11.083], [0.31, 8.499, 17.675], [3.474, 4.294, 14.166], [6.532, 7.352, 13.526], [8.174, 2.291, 12.283]]}, "structure_after_r2SCAN": {"cell_angstrom": [10.5, 10.5, 28.0], "elements": "O Si O O O O O O O O O O O Si Si Si O O Si Si O O O O Si Si O Si Si O Si O Si O O O O Si O Si Si O O O Si O O O O O Si O O O O O O O Si O Si O Si O O Si Si Si Si O O O O Hf O O O Hf O O O Hf O O Hf O O Hf Hf O O Hf O O O O Hf O O O O Hf Hf O Hf O Hf Hf O Hf O O O Hf O O Hf O O Hf O O O Hf Hf O Hf O O O O Hf Hf O O Hf O O O O O Hf O O Li O O O Li O Li Pr Pr O Li Li Li O", "tags": "10011000111011110011001000001110011011000111110101101001111000011100110012112122211122112221111112212122222121121222112122112111221221122111222111111111111111", "positions_angstrom": [[4.942, 8.893, 12.573], [8.002, 7.991, 6.078], [7.133, 3.147, 7.449], [7.846, 6.585, 9.558], [0.774, 4.374, 9.681], [8.863, 3.274, 5.542], [6.727, 7.056, 5.692], [1.797, 2.548, 8.528], [7.941, 7.818, 12.347], [4.42, 3.842, 12.455], [2.543, 5.959, 10.948], [3.029, 1.208, 6.614], [0.386, 1.953, 10.623], [5.731, 10.274, 11.968], [8.436, 2.658, 13.669], [1.583, 6.393, 12.155], [7.755, 9.486, 5.417], [6.931, 1.698, 5.193], [4.807, 4.215, 10.947], [3.296, 8.852, 12.152], [6.109, 5.636, 7.825], [7.339, 0.576, 7.553], [0.237, 9.905, 14.812], [2.779, 5.827, 8.43], [5.842, 5.8, 6.238], [6.678, 1.872, 8.32], [9.803, 2.257, 7.997], [6.895, 0.259, 5.994], [4.536, 9.108, 9.591], [0.146, 6.728, 11.613], [0.339, 4.836, 14.239], [10.271, 7.116, 8.21], [10.006, 3.238, 6.679], [9.782, 9.801, 12.324], [5.437, 1.025, 12.907], [5.298, 10.439, 5.996], [5.506, 5.66, 10.526], [7.525, 2.94, 10.662], [10.113, 4.796, 7.125], [2.876, 5.554, 6.83], [8.895, 7.682, 8.868], [7.548, 1.671, 9.679], [8.513, 4.116, 10.331], [5.101, 10.38, 10.462], [8.534, 9.09, 11.569], [8.783, 1.112, 14.046], [8.03, 8.326, 7.663], [3.444, 3.839, 10.08], [1.516, 6.285, 6.245], [2.658, 10.274, 12.484], [10.094, 0.232, 13.583], [4.183, 9.732, 8.162], [7.305, 10.138, 11.713], [0.881, 2.665, 6.03], [4.234, 6.1, 6.107], [9.07, 8.765, 10.058], [2.452, 7.618, 12.886], [3.312, 8.576, 10.526], [2.287, 4.97, 9.708], [3.01, 3.944, 6.637], [10.464, 6.344, 6.786], [6.355, 4.455, 5.422], [4.367, 0.51, 7.2], [1.602, 5.003, 13.146], [0.726, 1.394, 13.378], [6.229, 6.421, 9.259], [2.219, 2.569, 6.949], [7.271, 3.165, 5.837], [0.343, 2.767, 9.268], [5.583, 7.907, 9.293], [9.401, 7.14, 5.78], [5.075, 1.674, 8.102], [7.25, 1.984, 18.922], [8.923, 10.215, 22.092], [3.294, 10.168, 17.983], [0.219, 10.254, 18.253], [5.423, 8.751, 20.698], [5.121, 2.406, 14.369], [1.923, 0.974, 20.512], [1.924, 3.5, 20.7], [7.174, 1.008, 22.467], [7.037, 8.301, 17.198], [0.312, 4.998, 18.248], [8.613, 4.7, 16.974], [7.172, 7.633, 20.988], [3.672, 6.259, 22.459], [7.283, 3.028, 14.741], [1.946, 0.736, 14.943], [1.924, 10.216, 22.093], [3.674, 9.067, 22.519], [8.921, 0.969, 20.508], [5.439, 2.074, 18.09], [8.806, 7.504, 16.735], [10.261, 6.302, 14.281], [0.895, 4.13, 15.539], [7.239, 7.248, 18.894], [6.744, 4.862, 15.765], [3.674, 1.009, 22.463], [1.924, 8.749, 20.701], [5.458, 8.846, 16.186], [5.424, 6.225, 20.506], [1.903, 6.286, 18.334], [3.673, 2.384, 20.992], [8.923, 3.494, 20.703], [5.424, 4.968, 22.088], [7.17, 3.819, 22.518], [3.672, 7.635, 20.99], [-0.13, 3.371, 17.085], [7.172, 9.067, 22.515], [3.608, 8.672, 16.831], [3.602, 2.197, 18.872], [0.175, 3.816, 22.518], [9.065, 1.93, 16.752], [5.424, 10.218, 22.092], [8.925, 8.746, 20.7], [0.171, 6.257, 22.468], [8.998, 0.822, 18.399], [3.76, 7.418, 18.737], [8.927, 6.218, 20.507], [1.868, 0.934, 18.421], [1.918, 6.223, 20.509], [3.674, 3.818, 22.518], [9.618, 3.816, 13.615], [9.108, 6.205, 18.318], [0.173, 7.629, 20.993], [1.94, 7.434, 16.69], [5.057, 5.657, 18.482], [3.31, 4.932, 18.113], [0.174, 9.066, 22.519], [7.173, 6.26, 22.459], [5.477, 1.56, 16.17], [1.923, 4.967, 22.091], [7.172, 2.381, 20.993], [0.134, 7.439, 18.862], [1.486, 1.747, 16.601], [0.174, 2.381, 20.992], [5.423, 3.501, 20.697], [7.703, 10.113, 17.5], [3.157, 2.145, 14.163], [0.156, 2.307, 18.862], [5.426, 0.975, 20.511], [8.924, 4.966, 22.092], [0.171, 1.006, 22.463], [4.969, 4.264, 15.057], [1.337, 8.148, 14.789], [5.909, 6.401, 16.846], [5.88, 3.966, 17.764], [7.303, 6.003, 14.289], [7.58, 1.112, 15.889], [2.869, 9.55, 15.236], [8.794, 7.02, 14.911], [8.708, 5.699, 12.036], [2.398, 1.937, 11.769], [5.925, 3.202, 10.419], [0.1, 8.632, 17.328], [3.384, 4.504, 13.984], [6.365, 7.499, 13.365], [7.705, 2.662, 12.252]]}, "notes_on_the_results": {"known_limit": "Where our DFT code holds a lanthanide's 4f shell in the core, it uses pslibrary's PAW files with an added f projector. That projector was set by agreement with VASP, so a repeat in VASP isn't wholly independent. "}, "run_times": ["melt and quench of 2 cells with the learned potential PET-MAD, 64 runs (158 atoms): 2,025 to 6,160 s each on 4 vCPUs (AMD EPYC, Intel Xeon).", "r²SCAN relaxation in our DFT code, 128 runs (158 atoms): 114 to 981 s each on 16 vCPUs (AMD EPYC, Intel Xeon).", "HSE06 single point in our DFT code, 4 runs (158 atoms): 711 to 928 s each on 16 vCPUs (Intel Xeon)."]}